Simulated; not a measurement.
{"formula": "Rb2CeThS4", "space_group": "P2/m", "property": "band gap", "method": {"name": "HSE06, without phonons or spin–orbit coupling", "program": "dft", "known_error": "In our tests HSE06 left no gap in two magnets that are measured to have one of about 1 eV or more."}, "notes": ["The calculation keeps the crystal's symmetry, so it could miss a gap that needs orbitals or charges to order, or atoms to pair.", "The remaining notes are on the crystal's structure and ground state.", "r²SCAN leaves the 4f electron of trivalent Ce at the Fermi level, which can make an insulator a metal. A partly filled 4f shell has several states in r²SCAN, and a calculation can end in one that is up to 0.1 eV per atom above the lowest.", "r²SCAN+rVV10 can give a metal moments that are too large, or that the real one lacks, and can choose the wrong order."], "caution": "The crystal's structure or ground state is in some doubt; see the notes after the results.", "values": {"band_gap_eV": 0.0}, "structure": {"cell": {"a": 7.247, "b": 4.178, "c": 8.015, "beta": 107.48}, "sites": [["Rb", "1a", 0, 0, 0], ["Rb", "1e", 0.5, 0.5, 0], ["Ce", "1f", 0, 0.5, 0.5], ["Th", "1g", 0.5, 0, 0.5], ["S", "2m", 0.2423, 0, 0.7027], ["S", "2n", 0.2721, 0.5, 0.2974]], "relaxed_in": "r²SCAN+rVV10", "starting_structure": "a calculated one from the Alexandria database"}, "ground_state": {"method": "r²SCAN+rVV10", "program": "dft", "energy_above_hull_meV_per_atom": 36, "band_gap_eV": 0.0, "band_gap_with_spin_orbit_eV": 0.0, "magnetic_order": "antiferromagnetic", "kind_of_order_is_decided_in_this_method": false}, "notes_on_the_results": {"notes": ["The remaining notes are on the crystal's structure and ground state.", "The magnetic order is undecided, since the lowest states are too close to rank with confidence."]}, "run_times": {"this_property": ["HSE06 single point with band energies, 2 runs (16 atoms, 40 k-points, bands at 10 k-points, spin-polarised): 16 to 18 min each on 32 vCPUs (Intel Xeon).", "PBEsol+U single point, 2 runs (16 atoms, 6 k-points, spin-polarised): 26 s to 3.3 min each on 4 vCPUs (Intel Xeon).", "PBEsol+U search for the lowest filling of the orbitals (16 atoms, 6 k-points, spin-polarised, light settings): 1.8 min on 4 vCPUs (Intel Xeon).", "Together these used 18 vCPU-hours."]}}